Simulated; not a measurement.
{"formula": "V3Zn", "space_group": "Cmmm", "property": "relaxed structure and formation energy", "method": {"name": "r²SCAN", "program": "dft", "known_error": "On magnetic metals in our tests, it missed measured formation enthalpies by 0.08 eV per atom and volumes by 2% on average. Its competing phases and elements may have used one too. Put on one zero, their energies agreed within 0.13 meV per atom in nine of ten, but about one magnetic run in fifty ended in another state."}, "notes": ["A learned potential took the relaxation's first steps, and DFT finished it. No distortion of lower symmetry was looked for, except any that an order of spins or orbitals brings, so the crystal may be unstable against one.", "The hull is built from a list of measured and predicted phases of these elements, in the same method. Most of those were relaxed by a learned potential and then loosely by DFT, which in a few left the potential's cell as it was.", "In our tests the cohesive energies of 22 transition metals missed by 0.4 eV per atom on average, and a compound carries its elements' errors in proportion.", "The states at the Fermi level are averaged over about 0.1 eV.", "A label such as V1 counts that element's sites, in the structure's order.", "The formation energy is relative to bcc V and hcp Zn.", "Our list of phases has no other structure of this formula, so none was compared."], "caution": "Some of these results are doubtful; see the notes after them.", "structure": {"cell": {"a": 3.118, "b": 3.973, "c": 8.647}, "sites": [["V", "2a", 0, 0, 0], ["V", "4l", 0, 0.5, 0.2466], ["Zn", "2d", 0, 0, 0.5]], "relaxed_in": "r²SCAN", "before_relaxation": {"source": "a calculated one from the Alexandria database", "space_group": "Cmmm", "cell": {"a": 3.102, "b": 4.071, "c": 8.621}, "sites": [["V", "2a", 0, 0, 0], ["V", "4l", 0, 0.5, 0.2434], ["Zn", "2d", 0, 0, 0.5]]}}, "values": {"formation_energy_eV_per_atom": -0.04, "energy_above_hull_meV_per_atom": 8, "cohesive_energy_eV_per_atom": 3.91, "band_gap_eV": 0.0, "states_at_fermi_level_per_eV_per_atom": 0.89, "unenhanced_sommerfeld_coefficient_mJ_per_K2_per_mol_of_atoms": 2.11, "density_g_per_cm3": 6.77, "volume_Å3_per_atom": 13.39, "magnetic_order": "antiferromagnetic", "kind_of_order_is_decided_in_this_method": false, "net_moment_μB_per_formula_unit": 0.0, "dimensions_of_bonding": 3, "is_polar": false, "nearest_neighbours_Å": {"V–V": 2.53, "Zn–Zn": 2.53}, "neighbours": {"V1": "14 V at 2.53 to 3.12 Å", "V2": "10 V at 2.53 to 3.12 Å and 4 Zn (2 at 2.69 and 2 at 2.96 Å)", "Zn": "4 Zn at 2.53 Å and 8 V (4 at 2.69 and 4 at 2.96 Å)"}, "energy_above_that_mixture_meV_per_atom": 8}, "notes_on_the_results": {"notes": ["The relaxed crystal is itself among the listed phases, one from Alexandria.", "The magnetic order is undecided, since the lowest states are too close to rank with confidence. DFT often gives a metal weak moments that the real one lacks, so this one's may not be real."]}, "run_times": {"relaxation_and_ground_state": ["The learned potential PET-OMat, first guess at the structure, which DFT may not use (4 atoms): 7 s on 4 vCPUs (Intel Xeon).", "r²SCAN single point, 12 runs: from 7 s (4 atoms, 216 k-points, spin-polarised) to 29 s (8 atoms, 486 k-points, spin-polarised, light settings) on 4 vCPUs (AMD EPYC), summing to 2.7 min.", "r²SCAN single point, 3 runs (8 atoms, spin-polarised): from 12 s (486 k-points, light settings) to 22 s (2,352 k-points) on 16 vCPUs (AMD EPYC), summing to 49 s.", "r²SCAN relaxation, 2 runs (4 atoms, 800 k-points): 17 s (7 steps) and 24 s (8 steps) on 4 vCPUs (AMD EPYC).", "r²SCAN relaxation, 5 runs: from 18 s (4 atoms, 4,056 k-points, 6 steps) to 63 s (8 atoms, 2,352 k-points, spin-polarised, 7 steps) on 16 vCPUs (AMD EPYC), summing to 2.8 min.", "r²SCAN single point with band energies (8 atoms, 2,352 k-points, bands at 370 k-points, spin-polarised): 34 s on 16 vCPUs (AMD EPYC).", "Together these used 81 vCPU-minutes."]}}